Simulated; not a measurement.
{"formula": "Sr2Ca2BiSbO", "space_group": "I4mm", "property": "Raman spectrum", "method": {"name": "harmonic modes at Γ, from force constants by displacements in r²SCAN+rVV10, and Born charges and Raman tensors by perturbation theory in r²SCAN, with Placzek's formula for a powder's areas at 532 nm and 300 K, off resonance", "program": "The DFT code, with our own scripts for the modes, their symmetries and their areas", "known_error": "In our tests on 40 insulators, half of 110 measured Raman lines were met within 1.4%, and nine in ten within 7%; the line of largest area was the one that is measured strongest in 8 of 10 crystals (whose spectra we took from memory), and no efficiency was set against a measured one."}, "notes": ["Strongest means of largest area. Widths aren't calculated, and a narrow line may stand taller.", "Only a few kinds of bond are examined in naming a mode's motion, so it may also stretch others.", "The vibrations are calculated without spin–orbit coupling, which can shift them with such heavy atoms.", "Stability away from Γ wasn't calculated.", "The remaining notes are on the crystal's structure and ground state.", "Without spin–orbit coupling, the gap in r²SCAN+rVV10 of a compound of Pb, Bi or Po can be far wider than the real one, as it is in PbTe and Bi₂Te₃.", "With spin–orbit coupling a gap in r²SCAN+rVV10 is usually too narrow, so it needn't be nearer the real one than the gap without."], "caution": "Some of these results are doubtful; see the notes after them.", "values": {"lines_allowed_by_symmetry": 12, "strongest_line_cm-1": 121, "strongest_line_percent_of_area": 30, "strongest_line_efficiency_1e-9_per_cm_per_sr": 310, "total_efficiency_1e-9_per_cm_per_sr": 1000, "lines": [{"frequency_cm-1": 66, "symmetry": "E", "area_percent_of_strongest": 55, "kinetic_energy_and_motion": "Bi 39%, Sb 31%, Sr 29%"}, {"frequency_cm-1": 87, "symmetry": "A1", "area_percent_of_strongest": 59, "kinetic_energy_and_motion": "Sr 60%, Bi 34%"}, {"frequency_cm-1": 107, "symmetry": "A1", "area_percent_of_strongest": 7, "kinetic_energy_and_motion": "Sb 52%, Bi 27%"}, {"frequency_cm-1": 112, "symmetry": "E", "area_percent_of_strongest": 21, "kinetic_energy_and_motion": "Sr 70%, Bi 16%"}, {"frequency_cm-1": 118, "symmetry": "A1", "area_percent_of_strongest": 42, "kinetic_energy_and_motion": "Sr 91%"}, {"frequency_cm-1": 121, "symmetry": "E", "area_percent_of_strongest": 100, "kinetic_energy_and_motion": "Sr 68%, Sb 18%"}, {"frequency_cm-1": 133, "symmetry": "E", "area_percent_of_strongest": 12, "kinetic_energy_and_motion": "Ca 74%, Sb 18%"}, {"frequency_cm-1": 152, "symmetry": "A1", "area_percent_of_strongest": 11, "kinetic_energy_and_motion": "Ca 40%, O 32%, Sb 20%"}, {"frequency_cm-1": 161, "symmetry": "B1", "area_percent_of_strongest": "<1", "kinetic_energy_and_motion": "Ca 100%"}, {"frequency_cm-1": 233, "symmetry": "E", "area_percent_of_strongest": "<1", "kinetic_energy_and_motion": "Ca 99%"}, {"frequency_cm-1": 288, "symmetry": "E", "area_percent_of_strongest": 6, "kinetic_energy_and_motion": "O 93%; stretches Ca–O"}, {"frequency_cm-1": 298, "symmetry": "A1", "area_percent_of_strongest": 19, "kinetic_energy_and_motion": "O 53%, Ca 42%"}], "optical_modes_by_where_symmetry_allows_them": {"Raman": "B1", "Raman and infrared": "5A1 + 6E"}, "mean_electronic_permittivity": 7.82}, "structure": {"cell": {"a": 4.792, "c": 16.982}, "sites": [["Sr", "2a", 0, 0, 0], ["Sr", "2a", 0, 0, 0.3298], ["Ca", "4b", 0, 0.5, 0.1621], ["Bi", "2a", 0, 0, 0.798], ["Sb", "2a", 0, 0, 0.5299], ["O", "2a", 0, 0, 0.1606]], "relaxed_in": "r²SCAN+rVV10", "starting_structure": "a calculated one from the Open Quantum Materials Database"}, "ground_state": {"method": "r²SCAN+rVV10", "program": "dft", "energy_above_hull_meV_per_atom": 1, "magnetic_order": "none"}, "notes_on_the_results": {"notes": ["For the three strongest lines, the sites with at least 15% of the kinetic energy are: Sr1 (50%), Sb (18%) and Sr2 (18%) in the E line at 121 cm⁻¹; Sr2 (51%) and Bi (34%) in the A1 line at 87 cm⁻¹; Bi (39%), Sb (31%) and Sr1 (21%) in the E line at 66 cm⁻¹. An element's sites are numbered in the structure's order.", "With a least direct gap of only 1.22 eV in r²SCAN+rVV10, the Raman strengths are rough, and in our test a gap of 1.2 eV gave ZnO the wrong strongest line. They grow fast as a gap narrows, so any error in the gap shows in them, and a laser of 2.33 eV that is near the real gap, or above it, gives other strengths, by resonance.", "Polar modes are given at their transverse frequencies, with only the Raman area that is scattered within about 15 cm⁻¹ of those. Their longitudinal and oblique waves scatter at other frequencies, up to 338 cm⁻¹, and are left out of the lines, the total and the shares."]}, "run_times": {"this_property": ["r²SCAN+rVV10 finite-difference Γ-point phonons with their ground state (7 atoms, 147 k-points): 41 s on 16 vCPUs (AMD EPYC).", "r²SCAN DFPT permittivity and Born charges with their ground state (7 atoms, 147 k-points, 1,176-point k-mesh for the density and further k-points of its own for the field's response): 71 s on 16 vCPUs (AMD EPYC).", "r²SCAN DFPT Raman tensors and χ⁽²⁾ with their ground state (7 atoms, 5×5×5 k-mesh, 10×10×10 k-mesh for the density and further k-points of its own for the field's response): 2.2 min on 16 vCPUs (AMD EPYC).", "Together these used 66 vCPU-minutes."]}}